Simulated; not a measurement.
{"formula": "Sr2Ga2O5", "space_group": "Pbca", "property": "elastic stiffness", "method": {"name": "r²SCAN, from the stresses under strains of about 1% with the atoms relaxed, at 0 K", "program": "dft", "known_error": "In our tests of r²SCAN on semiconductors and insulators without moments, the bulk modulus was typically 6% from the measured one (167 crystals), and the shear modulus 4%, mostly too high (57)."}, "notes": ["The constants are the independent ones, in Voigt's notation, with x along a and y in the plane of a and b.", "The first three moduli are a polycrystal's, as Hill's means of Reuss's and Voigt's bounds, and they give the sound speeds and the Debye temperature. The hydrostatic bulk modulus is a single crystal's, in the limit of zero pressure. The minimum conductivity is Cahill's estimate of what vibrations alone would carry in the same solid fully disordered, at high temperature, and isn't the crystal's.", "An elastically stable crystal can still have unstable vibrations.", "The remaining notes are on the crystal's structure and ground state.", "The measured crystal that matches it was made under high pressure, and may be only metastable at normal pressure.", "The gap in r²SCAN is typically 20 to 30% too narrow, by our tests."], "values": {"bulk_modulus_GPa": 80.2, "shear_modulus_GPa": 44.9, "young_modulus_GPa": 113, "poisson_ratio": 0.26, "elastically_stable": true, "elastic_constants_GPa": {"C11": 117, "C12": 43.8, "C13": 73.2, "C22": 120, "C23": 58.9, "C33": 146, "C44": 56.0, "C55": 67.3, "C66": 42.3}, "density_g_per_cm3": 5.08, "hydrostatic_bulk_modulus_GPa": 78.8, "bulk_modulus_bounds_GPa": [78.8, 81.7], "shear_modulus_bounds_GPa": [42.8, 46.9], "universal_anisotropy_index": 0.52, "bulk_over_shear_modulus": 1.79, "young_moduli_along_x_y_z_GPa": [78.2, 93.6, 91.1], "linear_compressibilities_along_x_y_z_per_TPa": [5.26, 5.43, 2.02], "longitudinal_sound_speed_km_per_s": 5.25, "transverse_sound_speed_km_per_s": 2.97, "mean_sound_speed_km_per_s": 3.3, "debye_temperature_K": 405, "minimum_lattice_thermal_conductivity_W_per_m_K": 1.1}, "structure": {"cell": {"a": 9.647, "b": 10.71, "c": 9.982}, "sites": [["Sr", "8c", 0.0061, 0.2489, 0.0056], ["Sr", "8c", 0.2487, 0.2275, 0.2458], ["Ga", "8c", 0.0378, 0.0303, 0.7361], ["Ga", "8c", 0.2329, 0.5046, 0.9659], ["O", "8c", 0.0106, 0.6925, 0.7334], ["O", "8c", 0.0903, 0.0617, 0.3588], ["O", "8c", 0.1086, 0.5606, 0.3808], ["O", "8c", 0.1927, 0.068, 0.628], ["O", "8c", 0.2434, 0.6742, 0.9869]], "relaxed_in": "r²SCAN", "starting_structure": "a measured one from the Crystallography Open Database"}, "ground_state": {"method": "r²SCAN", "program": "dft", "energy_above_hull_meV_per_atom": 0, "magnetic_order": "none"}, "run_times": {"this_property": ["r²SCAN relaxation in a fixed cell for the elastic constants, 7 runs (72 atoms, 3×3×3 k-mesh): from 36 s (2 steps) to 85 s (5 steps) on 16 vCPUs (AMD EPYC), summing to 8.4 min."]}}